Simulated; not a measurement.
{"formula": "FeSi2", "space_group": "Cmce", "property": "sound speeds, the Debye temperature, and rough estimates of the thermal conductivity", "method": {"name": "Christoffel's equation for sound, starting from the crystal as relaxed in BLYP", "program": "dft", "run_in": "BLYP", "by_quantity": ["Debye temperature, longitudinal speed of sound, transverse speed of sound: BLYP, from the elastic constants"], "in_general": "The elastic constants, from strained cells in the ground state's own method, give the speeds and the Debye temperature. Cahill's model gives the conductivity of a glass, and Slack's formula a rough one for the crystal, with no scattering calculated and the anharmonicity guessed from Poisson's ratio. In our test on 51 measured crystals, with r²SCAN's elastic constants, Slack's was typically off by a factor of 2.6, either way. The ground state's own program gives the stresses. Our own scripts fit the elastic constants to them, and apply the published formulas."}, "structure": {"cell": {"a": 10.082, "b": 7.849, "c": 7.931}, "sites": [["Fe", "8d", 0.2191, 0, 0], ["Fe", "8f", 0, 0.1957, 0.1898], ["Si", "16g", 0.1267, 0.042, 0.7293], ["Si", "16g", 0.1272, 0.2275, 0.4535]], "relaxed_in": "BLYP", "starting_structure": "a measured one from the Crystallography Open Database"}, "values": {"longitudinal_sound_speed_of_a_polycrystal_in_km/s": 7.9, "shear_sound_speed_of_a_polycrystal_in_km/s": 4.78, "Debye_mean_of_the_sound_speeds_in_km/s": 5.28, "highest_sound_speed_in_any_direction_in_km/s": 8.11, "lowest_sound_speed_in_any_direction_in_km/s": 4.67, "acoustic_impedance_of_a_polycrystal_in_MRayl": 37.5, "Debye_temperature_from_the_elastic_constants_in_K": 668, "least_lattice_thermal_conductivity_at_300_K_by_Cahill's_model_in_W/(m_K)": 1.34, "lattice_thermal_conductivity_at_300_K_by_Slack's_formula_in_W/(m_K)": 19.4}, "notes_on_the_results": {"notes": ["Sound, from the elastic constants by the DFT code's BLYP: in a polycrystal 7.90 km/s lengthwise and 4.78 in shear, from a bulk modulus of 152 GPa, a shear modulus of 108 GPa and a density of 4.74 g/cm³. Its acoustic impedance is 37.5 MRayl.", "The three waves' speeds in km/s are 7.63, 4.87 and 4.70 along a; 8.09, 4.87 and 4.80 along b; 8.01, 4.80 and 4.70 along c. Over all directions they range from 4.67 to 8.11.", "Debye temperature: 668 K, from a mean speed of 5.28 km/s, which is over the single crystal's directions and weights the slowest waves most.", "Cahill's model gives 1.34 W/(m K) at 300 K for the conductivity that its lattice would have as a glass, which is roughly the least that it could have.", "Slack's formula gives 19 W/(m K) at 300 K, for 24 atoms in the primitive cell and a Grüneisen parameter of 1.33, which is only guessed from Poisson's ratio, 0.21. No scattering of phonons was calculated."]}, "run_times": {"this_calculation": ["BLYP relaxation in a fixed cell for the elastic constants, 6 runs (24 atoms, 1,089 k-points): from 1.9 min to 6.5 min (both of those: 5 steps) on 16 vCPUs, summing to 25 min."]}}